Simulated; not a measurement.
{"formula": "BaY2In2", "space_group": "P4/mbm", "property": "Bader charges", "method": {"name": "r²SCAN, with Bader's analysis of the density", "program": "our DFT code", "known_error": "In our tests on over 100 crystals, our DFT code's and VASP's mean charges of an element differed by 0.01 e in the median, and by about 0.3 e at most, in perchlorates, where our DFT code's match a calculation with all the electrons."}, "notes": ["A Bader charge is not an oxidation state: in a salt it's usually smaller, and in an alloy it also counts how the atoms share the space.", "Our own script averages the atoms' charges, and gives any maximum of the density on a bond between two like atoms of a non-metal or metalloid to those atoms.", "Electrons between the atoms, as in an electride, count as an atom's unless the density has a maximum there."], "caution": "The crystal's structure or ground state is in some doubt; see the notes after the results.", "structure": {"cell": {"a": 9.447, "c": 3.469}, "sites": [["Ba", "2a", 0, 0, 0], ["Y", "4g", 0.1253, 0.6253, 0], ["In", "4h", 0.3284, 0.8284, 0.5]], "relaxed_in": "r²SCAN", "starting_structure": "a calculated one from the Alexandria database"}, "values": {"mean_charges_e": {"Ba": 1.0, "Y": 1.3, "In": -1.8}, "mean_basin_volumes_Å3": {"Ba": 30.2, "Y": 20.5, "In": 41.8}}, "ground_state": {"method": "r²SCAN", "program": "our DFT code", "energy_above_hull_meV_per_atom": 89, "magnetic_order": "ferromagnetic", "kind_of_order_is_decided_in_this_method": false}, "notes_on_the_results": {"notes": ["The remaining notes are on the crystal's structure and ground state.", "The magnetic order is undecided, since a rougher run with opposed spins, which are slight within the atomic spheres, ended near or below parallel spins and wasn't followed up. DFT often gives a metal weak moments that the real one lacks, so this one's may not be real."]}, "run_times": {"this_property": ["Our DFT code, r²SCAN single point with Bader charges, 2 runs (10 atoms, 288 k-points, spin-polarised): 24 to 78 s each on 16 vCPUs."]}}